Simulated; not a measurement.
{"formula": "Na2TiSi4O11", "space_group": "I4/m", "property": "large polarons", "method": {"name": "r²SCAN, by Fröhlich's model and Feynman's solution of it, from the band masses, the Born charges and the vibrations at Γ", "program": "dft", "known_error": "In our tests on six simple semiconductors and halides, the electrons' coupling lay within 20% of the value that follows from measurements in five (listed by Devreese, arXiv:cond-mat/0004497) and was half of it in CuCl (whose measured phonon we took from memory), and holes, edges of d or f bands and compounds of Pb, Bi or Po weren't tested."}, "notes": ["Masses are in electron masses, at the polar phonons' energy from each band edge, and α is the Fröhlich coupling. The model leaves out short-range forces, which can trap a carrier whatever its α.", "Here k is in the reciprocal vectors of the cell that is given.", "The remaining notes are on the crystal's structure and ground state.", "In a wide-gap oxide of Ti, V, Nb, Ta, Mo or W, the gap in r²SCAN is typically 0 to 15% below the measured edge of absorption, by our tests."], "caution": "Some of these results are doubtful; see the notes after them.", "values": {"electron_frohlich_coupling": null, "electron_polaron_binding_meV": null, "electron_polaron_mass_m_e": null, "hole_frohlich_coupling": null, "hole_polaron_binding_meV": null, "hole_polaron_mass_m_e": null, "mean_longitudinal_polar_phonon_meV": null}, "structure": {"cell": {"a": 10.745, "c": 7.806}, "sites": [["Na", "8h", 0.1286, 0.1835, 0], ["Ti", "4e", 0, 0, 0.2564], ["Si", "16i", 0.012, 0.6914, 0.3078], ["O", "2a", 0, 0, 0], ["O", "2b", 0, 0, 0.5], ["O", "8h", 0.1968, 0.5444, 0], ["O", "16i", 0.0511, 0.8225, 0.2315], ["O", "16i", 0.0973, 0.3683, 0.1876]], "relaxed_in": "r²SCAN", "starting_structure": "a measured one from the Crystallography Open Database"}, "ground_state": {"method": "r²SCAN", "program": "dft", "energy_above_hull_meV_per_atom": 11, "magnetic_order": "none"}, "notes_on_the_results": {"notes": ["A vibration at Γ is imaginary, at 390i cm⁻¹, so the crystal would distort. That vibration's kinetic energy is 55% Ti and 45% O.", "ε∞ is 2.94. What follows is for the undistorted crystal, and leaves out any vibration that stays imaginary with the long wave's own field. By the others, 1/ε∞ − 1/ε₀, as a mean over directions, is 0.500, which is over 1/ε∞, as it can be only in an unstable crystal. The longitudinal polar modes that screen most lie between 3 and 145 meV. One mean stands for them only roughly. Of all this, only ε∞ counts as a value.", "Electrons, at the zone-boundary point k = (1, 0, 0): the conductivity mass is 2.2, and α uses ⟨√m⟩² = 6.5, over 2 bands. Summed over the polar modes, α is 21.03, and with a mean phonon of 35 meV the length √(ħ/2mω) is 4.1 Å. The polaron is bound by 1730 meV, and its mass is 210000. With the band's anisotropy, the coupling is taken to add to the polaron's mass as α = 46.88 would in a round band. The bands' mixing, which is left out, would make the polaron heavier. By direction and band, the masses run from about 0.86 to 170 or more, so one mass stands for them only roughly. The polaron's binding and mass are unsure, since so strongly coupled a carrier may well trap itself and hop, which a large polaron's model doesn't describe. None of these numbers for the electrons counts as a value, since the crystal would distort, and since in some directions their band turns back short of the energy at which its mass is fitted, which can make the conductivity mass several times too light, and since in r²SCAN another valley at a point near k = (0.03, 0.52, 0), or a flat stretch of the band, lies within 0.05 eV of their edge, and the model leaves that out.", "Holes, at the zone-boundary point k = (0.5, 0.5, 0): their bands are flat in some direction, so they have no mass, and the model doesn't apply."]}, "run_times": {"this_property": ["r²SCAN DFPT Γ-point phonons, permittivity and Born charges with their ground state (36 atoms, 3×3×3 k-mesh, further k-points of its own for the field's response): 76 s on 16 vCPUs (Intel Xeon).", "r²SCAN single point with band energies, 4 runs (36 atoms, 3×3×3 k-mesh): from 7 s (bands at 13 k-points) to 36 s (bands at 91 k-points) on 16 vCPUs (Intel Xeon), summing to 77 s.", "Together these used 41 vCPU-minutes."]}}